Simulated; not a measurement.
{"formula": "SrYTe2", "space_group": "R-3m", "property": "optical response and colour of a metal", "method": {"name": "r²SCAN+rVV10", "program": "dft", "known_error": "In our tests on 21 metals, its reflectance near 633 nm missed the measured one by 4 percentage points in the median, but by 19 to 28 in copper, TiN and AuAl₂, and in an earlier test by 38 in VN."}, "notes": ["The spectrum is that of independent particles, without local fields or spin–orbit coupling. The free electrons' damping isn't calculated, but taken as 0.1 eV. The transitions between bands are smeared by 0.1 eV, and their lifetimes, which would smooth peaks and dips, are left out.", "A reflectance is a flat surface's at normal incidence, and the colour is that of its mirror reflection in daylight. They and ε are means over polarisations. The film is free-standing and has that mean ε, and the sunlight is AM1.5G. The sphere is far smaller than the wavelength, and a value for a range is a mean over photon energy. The dip is the lowest clear local minimum from 390 to 750 nm, and its place is only rough.", "The lowest plasmon is taken as the first energy at which ε₁ rises through zero with an ε₂ under 2, or under 5 if that zero is sharp. The strongest peak of energy loss can lie far higher."], "values": {"unscreened_plasma_energy_of_free_electrons_eV": 3.92, "least_unscreened_plasma_energy_over_polarisations_eV": 3.26, "polarisation_of_plasmon_and_onset": "across c", "lowest_plasmon_eV": 1.61, "interband_onset_eV": null, "width_of_clear_window_above_plasmon_eV": 0.0, "reflectance_percent": {"450 nm": 19, "550 nm": 12, "633 nm": 10, "650 nm": 10}, "permittivity_at_633_nm": {"ε1": 2.2, "ε2": 1.8}, "dip_in_reflectance": {"wavelength_nm": 610, "reflectance_percent": 9}, "interband_ε2": {"0.5 eV": 0.68, "0.75 eV": 0.87, "1 eV": 7.7, "1.25 eV": 2.8, "1.5 eV": 1.9, "2 eV": 1.5, "3 eV": 2.7, "5 eV": 8.3}, "colour_CIELAB": {"L*": 41, "a*": 1, "b*": -15, "C*": 16}, "sunlight_absorbed_by_an_opaque_piece_percent": 64, "daylight_through_a_10_nm_film_percent": 83, "width_of_hyperbolic_range_eV": 0.0, "absorption_of_a_small_sphere_in_water_um2_per_um3": {"400 to 700 nm": 7.3, "700 to 1350 nm": 25}, "mean_interband_ε2_from_800_to_2500_nm": 3.1}, "structure": {"cell": {"a": 4.463, "c": 22.451}, "sites": [["Sr", "3a", 0, 0, 0], ["Y", "3b", 0, 0, 0.5], ["Te", "6c", 0, 0, 0.2441]], "relaxed_in": "r²SCAN+rVV10", "starting_structure": "a calculated one from the Alexandria database"}, "ground_state": {"method": "r²SCAN+rVV10", "program": "dft", "energy_above_hull_meV_per_atom": 37, "magnetic_order": "none"}, "notes_on_the_results": {"notes": ["The free electrons' plasma energy is 3.92 eV (4.2 across c and 3.3 along c). The plasmon is given for light polarised across c, where the crystal conducts best. With the transitions between bands, the lowest plasmon lies at 1.61 eV, where that polarisation's ε₁ rises through zero and ε₂, with the free electrons' part, is 1.4. By axis, the lowest plasmons are: 1.61 eV across c and 0.75 eV along c.", "Up to 8 eV, the mean ε₂ of the transitions between bands has local peaks of 7.7 at 1.0 eV and 10 at 5.4 eV. For light polarised across c, the ε₂ of the transitions between bands is already over 1 at 0.3 eV, the lowest energy that is looked at, so no onset is given. But it falls under 1 higher up. Counting only energies below 5 eV, it stays there longest from 0.50 eV, and that stretch ends at 0.80 eV. It is over 1 at the plasmon, so no clear window, in which it would stay under 1, opens there.", "At 633 nm, depending on the polarisation, it reflects 8% across c and 13% along c, a contrast of 5 points.", "Between 0.5 and 5 eV, a small sphere of it in water absorbs with its most prominent peak at 1.35 eV, where its cross-section for each volume is 66 μm² per μm³ and ε is −3.3 + 1.7i for the polarisation that absorbs most. The sphere's plasmon needs ε₁ near −3.5 and a small ε₂.", "From 6.07 eV to 6.35 eV, ε₁ is negative for one polarisation and positive for another, and that is the widest of several such stretches. But to count as hyperbolic it has to be larger in size than ε₂ in both, and no such range is 0.05 eV wide. Within that stretch it comes nearest at 6.17 eV, where ε is −0.91 + 8.7i across c and 0.91 + 8.4i along c."]}, "run_times": {"this_property": ["r²SCAN+rVV10 single point with independent-particle optics (4 atoms, 500 k-points, 73 bands, k·p interpolation between the k-points): 56 s on 4 vCPUs (AMD EPYC)."]}}